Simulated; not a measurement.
{"formula": "CaSc2Te4", "space_group": "P2/m", "property": "infrared spectrum", "method": {"name": "r²SCAN+rVV10, from the harmonic vibrations at Γ and the Born charges, with the response to a field in r²SCAN", "program": "dft", "known_error": "In our tests of r²SCAN on 200 measured infrared and Raman lines of 41 crystals, half of the frequencies were within 1.6% and nine in ten within 7%, soft ones worst, but no intensity was compared with a measurement."}, "notes": ["By symmetry, the optical modes are 4Ag + 2Bg, seen in Raman spectra alone; and 4Au + 8Bu, seen in infrared spectra alone.", "Only a few kinds of bond are examined in naming a mode's motion, so it may also stretch others.", "The lines are at their harmonic, transverse frequencies. Stability away from Γ wasn't calculated. Intensities are areas, averaged over directions and for a mole of the formula as it's written. A relative one has the largest as 100, and is null where symmetry forbids the line. Brackets give the direction of the field that is absorbed. Only the main shares of the kinetic energy are given.", "The remaining notes are on the crystal's structure and ground state.", "The ground state's two gaps alone don't show whether spin–orbit coupling has inverted the bands.", "With spin–orbit coupling a gap in r²SCAN+rVV10 is usually too narrow, unless the bands are inverted, so it needn't be nearer the real one than the gap without."], "caution": "Some of these results are doubtful; see the notes after them.", "values": {"infrared_active_lines": 12, "strongest_line_cm-1": 174, "its_intensity_km_per_mol": 827, "total_intensity_km_per_mol": 3174, "highest_polar_longitudinal_frequency_cm-1": 265, "lines": [{"frequency_cm-1": 60, "symmetry": "Bu (⊥ b)", "relative_intensity": 1, "raman_active": false, "kinetic_energy": "Te 80%"}, {"frequency_cm-1": 63, "symmetry": "Au (∥ b)", "relative_intensity": 1, "raman_active": false, "kinetic_energy": "Te 81%"}, {"frequency_cm-1": 80, "symmetry": "Bu (⊥ b)", "relative_intensity": 4, "raman_active": false, "kinetic_energy": "Te 75%, Sc 15%"}, {"frequency_cm-1": 86, "symmetry": "Bg", "relative_intensity": null, "raman_active": true, "kinetic_energy": "Te 100%"}, {"frequency_cm-1": 87, "symmetry": "Ag", "relative_intensity": null, "raman_active": true, "kinetic_energy": "Te 100%"}, {"frequency_cm-1": 108, "symmetry": "Bg", "relative_intensity": null, "raman_active": true, "kinetic_energy": "Te 100%"}, {"frequency_cm-1": 113, "symmetry": "Ag", "relative_intensity": null, "raman_active": true, "kinetic_energy": "Te 100%"}, {"frequency_cm-1": 116, "symmetry": "Ag", "relative_intensity": null, "raman_active": true, "kinetic_energy": "Te 100%"}, {"frequency_cm-1": 144, "symmetry": "Ag", "relative_intensity": null, "raman_active": true, "kinetic_energy": "Te 100%"}, {"frequency_cm-1": 147, "symmetry": "Au (∥ b)", "relative_intensity": 1, "raman_active": false, "kinetic_energy": "Ca 53%, Sc 46%"}, {"frequency_cm-1": 159, "symmetry": "Bu (⊥ b)", "relative_intensity": 39, "raman_active": false, "kinetic_energy": "Sc 63%, Ca 30%", "motion": "stretches Sc–Te"}, {"frequency_cm-1": 164, "symmetry": "Au (∥ b)", "relative_intensity": 43, "raman_active": false, "kinetic_energy": "Sc 85%", "motion": "stretches Sc–Te"}, {"frequency_cm-1": 172, "symmetry": "Bu (⊥ b)", "relative_intensity": 26, "raman_active": false, "kinetic_energy": "Sc 56%, Ca 35%", "motion": "stretches Sc–Te"}, {"frequency_cm-1": 174, "symmetry": "Au (∥ b)", "relative_intensity": 100, "raman_active": false, "kinetic_energy": "Sc 44%, Ca 30%, Te 27%", "motion": "stretches Sc–Te"}, {"frequency_cm-1": 176, "symmetry": "Bu (⊥ b)", "relative_intensity": 98, "raman_active": false, "kinetic_energy": "Ca 37%, Sc 35%, Te 28%", "motion": "stretches Sc–Te"}, {"frequency_cm-1": 190, "symmetry": "Bu (⊥ b)", "relative_intensity": 63, "raman_active": false, "kinetic_energy": "Ca 47%, Te 29%, Sc 24%"}, {"frequency_cm-1": 250, "symmetry": "Bu (⊥ b)", "relative_intensity": 0, "raman_active": false, "kinetic_energy": "Sc 85%", "motion": "stretches Sc–Te"}, {"frequency_cm-1": 257, "symmetry": "Bu (⊥ b)", "relative_intensity": 7, "raman_active": false, "kinetic_energy": "Sc 82%", "motion": "stretches Sc–Te"}]}, "structure": {"cell": {"a": 7.175, "b": 4.211, "c": 7.577, "beta": 107.71}, "sites": [["Ca", "1a", 0, 0, 0], ["Sc", "1f", 0, 0.5, 0.5], ["Sc", "1g", 0.5, 0, 0.5], ["Te", "2m", 0.2457, 0, 0.7289], ["Te", "2n", 0.2647, 0.5, 0.2661]], "relaxed_in": "r²SCAN+rVV10", "starting_structure": "a calculated one, made by putting other elements into a structure from the Materials Project or the Crystallography Open Database and relaxing it with the learned potential PET-OMat"}, "ground_state": {"method": "r²SCAN+rVV10", "program": "dft", "energy_above_hull_meV_per_atom": 19, "magnetic_order": "none"}, "notes_on_the_results": {"notes": ["The second strongest line, at 176 cm⁻¹, is 98% as strong as the strongest, so a small error could make them change places.", "The Born charges, as means over directions and each element's atoms, are 2.83 for Ca, 3.58 for Sc and −2.49 for Te. A line's dipole needn't follow from the mean Born charges, since their principal values run from 2.22 to 4.00 for Ca, from 1.47 to 5.45 for Sc and from −3.55 to −1.39 for Te.", "Spin–orbit coupling more than halves the gap in r²SCAN+rVV10, so these values, which leave it out, may be far off.", "The remaining notes are on the crystal's structure and ground state.", "In r²SCAN+rVV10, a gap as narrow as this crystal's is often half the real one, or less."]}, "run_times": {"this_property": ["r²SCAN+rVV10 finite-difference Γ-point phonons with their ground state (7 atoms, 180 k-points): 8 s on one H100 GPU.", "r²SCAN DFPT permittivity and Born charges with their ground state (7 atoms, 180 k-points, further k-points of its own for the field's response): 6.1 min on 4 vCPUs (Intel Xeon 6975P-C).", "Together these used 24 vCPU-minutes and 8 s of an H100."]}}